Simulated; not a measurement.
{"formula": "Tl2GeS3", "space_group": "P-1", "property": "band gap under pressure", "method": {"name": "r²SCAN+rVV10, from cells of slightly less and more volume with the shape and atoms relaxed, at 0 K", "program": "dft", "known_error": "In our tests of r²SCAN on nine mostly stiff crystals without moments, the gap's dE/d ln V was on average 1.0 eV from the measured one and its dE/dP 7 meV per GPa, though a soft crystal's error per GPa can be many times that."}, "notes": ["The slopes leave out spin–orbit coupling, which can change them.", "The remaining notes are on the crystal's structure and ground state.", "The gap in r²SCAN+rVV10 is typically 20 to 30% too narrow, by our tests."], "caution": "The crystal's structure or ground state is in some doubt; see the notes after the results.", "structure": {"cell": {"a": 6.699, "b": 6.655, "c": 8.385, "alpha": 90.83, "beta": 68.78, "gamma": 67.44}, "sites": [["Tl", "2i", 0.1131, 0.059, 0.1714], ["Tl", "2i", 0.2548, 0.3127, 0.6126], ["Ge", "2i", 0.4307, 0.4527, 0.1862], ["S", "2i", 0.2375, 0.5284, 0.0046], ["S", "2i", 0.2454, 0.7114, 0.4142], ["S", "2i", 0.4907, 0.8842, 0.7663]], "relaxed_in": "r²SCAN+rVV10", "starting_structure": "a calculated one from the Materials Project"}, "values": {"gap_slope_with_pressure_meV_per_GPa": -131, "gap_slope_with_log_volume_eV": 2.79, "least_direct_gap_slope_with_log_volume_eV": 3.62, "hydrostatic_bulk_modulus_GPa": 21.2}, "ground_state": {"method": "r²SCAN+rVV10", "program": "dft", "energy_above_hull_meV_per_atom": 0, "band_gap_eV": 1.74, "band_gap_with_spin_orbit_eV": 1.69, "magnetic_order": "none"}, "notes_on_the_results": {"notes": ["With 2% less and more volume (steps of 0.02 in ln V), and the shape and atoms relaxed, the pressure changes by +0.45 and −0.40 GPa, which is a bulk modulus of 21.2 GPa. Each 1% of volume changes a by 0.31%, b by 0.57% and c by 0.23%, and the angles too.", "The r²SCAN+rVV10 gap changes by −56 meV when squeezed and by +56 meV when stretched, so dE/d ln V is 2.79 eV and dE/dP is −131.5 meV per GPa.", "The least direct gap changes by −74 meV when squeezed and by +71 meV when stretched, so its dE/d ln V is 3.62 eV and its dE/dP is −170.5 meV per GPa.", "The remaining notes are on the crystal's structure and ground state.", "Learned potentials relaxed some other structures of this formula and put them higher, and DFT didn't calculate them, so one may still be lower."]}, "run_times": {"this_property": ["r²SCAN+rVV10 relaxation in a fixed cell, 11 runs (12 atoms, 120 k-points): from 17 s (1 step) to 36 s (5 steps) on 16 vCPUs (AMD EPYC), summing to 4.8 min.", "r²SCAN+rVV10 single point with band energies, 3 runs (12 atoms, 36 k-points, bands at 77 k-points): 9 to 20 s each on 16 vCPUs, summing to 41 s.", "Together these used 87 vCPU-minutes."]}}